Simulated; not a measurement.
{"formula": "C33H34BLiN2O6", "space_group": "P1", "property": "spin–orbit splittings at the band edges", "method": {"name": "r²SCAN with spin–orbit coupling", "program": "dft", "known_error": "In our tests on 11 semiconductors with no atom heavier than tellurium, r²SCAN's split-off energies were typically 5% under the measured ones (in Carrier and Wei, arXiv:cond-mat/0403409), while its gaps are usually too narrow, and its spin splittings have had only one test against measurement (Sakano et al., arXiv:1205.3005)."}, "notes": ["The bands, and so the gap, were made self-consistent with spin–orbit coupling, with no atom moved.", "Coordinates of k are in the reciprocal axes of the conventional cell.", "The remaining notes are on the crystal's structure and ground state.", "The gap in r²SCAN+rVV10 is typically 20 to 30% too narrow, by our tests."], "values": {"r²SCAN_gap_without_the_coupling_eV": 3.75, "r²SCAN_gap_with_the_coupling_eV": 3.75, "valence_top_at": "zone-boundary point k = (0.5, 0.5, −0.5)", "conduction_bottom_at": "zone-boundary point k = (0, 0.5, 0)", "valence_spin_splitting_meV": 0, "valence_spin_splitting_coefficient_α_eV_Å": "under 0.05", "conduction_spin_splitting_meV": 0, "conduction_spin_splitting_coefficient_α_eV_Å": "under 0.05"}, "structure": {"cell": {"a": 6.158, "b": 11.182, "c": 11.245, "alpha": 112.15, "beta": 98.56, "gamma": 94.01}, "sites": [["Li", "1a", 0.0008, 0.0046, -0.0051], ["B", "1a", 0.3647, 0.9485, 0.1723], ["C", "1a", 0.0266, 0.0107, 0.5839], ["C", "1a", 0.0194, 0.4308, 0.1713], ["C", "1a", 0.0167, 0.462, 0.7269], ["C", "1a", 0.0407, 0.7928, 0.0859], ["C", "1a", 0.0342, 0.679, 0.9592], ["C", "1a", 0.1112, 0.8578, 0.337], ["C", "1a", 0.1834, 0.7801, 0.2074], ["C", "1a", 0.1962, 0.6421, 0.1983], ["C", "1a", 0.2304, 0.9651, 0.5718], ["C", "1a", 0.2255, 0.3917, 0.1953], ["C", "1a", 0.2106, 0.5498, 0.785], ["C", "1a", 0.2198, 0.6581, 0.9002], ["C", "1a", 0.2715, 0.8898, 0.4499], ["C", "1a", 0.2995, 0.1624, 0.3871], ["C", "1a", 0.3683, 0.3041, 0.8733], ["C", "1a", 0.3858, 0.1046, 0.9117], ["C", "1a", 0.4019, 0.6019, 0.2205], ["C", "1a", 0.4163, 0.4779, 0.2199], ["C", "1a", 0.391, 0.2886, 0.4729], ["C", "1a", 0.4064, 0.0941, 0.2863], ["C", "1a", 0.5918, 0.7043, 0.5969], ["C", "1a", 0.5993, 0.1579, 0.2739], ["C", "1a", 0.5886, 0.348, 0.4606], ["C", "1a", 0.6757, 0.0749, 0.1555], ["C", "1a", 0.6934, 0.1869, 0.839], ["C", "1a", 0.696, 0.2828, 0.3596], ["C", "1a", 0.8644, 0.9773, 0.4725], ["C", "1a", 0.8306, 0.4837, 0.7844], ["C", "1a", 0.8397, 0.5917, 0.8996], ["C", "1a", 0.9054, 0.9, 0.3495], ["C", "1a", 0.9301, 0.8189, 0.7448], ["C", "1a", 0.9581, 0.6615, 0.53], ["C", "1a", 1.0048, 0.5555, 0.1743], ["O", "1a", 0.1462, 0.91, 0.086], ["O", "1a", 0.2008, 0.1041, 0.9418], ["O", "1a", 0.3956, 0.8395, 0.211], ["O", "1a", 0.5513, 0.9601, 0.0984], ["O", "1a", 0.8274, 0.8822, 0.8288], ["O", "1a", 0.8293, 0.108, 0.1112], ["N", "1a", 0.4814, 0.1971, 0.8805], ["N", "1a", 0.8324, 0.7286, 0.6285], ["H", "1a", 0.0083, 0.3775, 0.6368], ["H", "1a", 0.1123, 0.8329, 0.7601], ["H", "1a", 0.1341, 0.6943, 0.5695], ["H", "1a", 0.1457, 0.1194, 0.3994], ["H", "1a", 0.2354, 0.2948, 0.1937], ["H", "1a", 0.2179, 0.3046, 0.9132], ["H", "1a", 0.3584, 0.9893, 0.6579], ["H", "1a", 0.3267, 0.2932, 0.7713], ["H", "1a", 0.307, 0.3423, 0.5508], ["H", "1a", 0.3567, 0.5337, 0.7407], ["H", "1a", 0.3699, 0.7278, 0.9443], ["H", "1a", 0.4311, 0.8563, 0.44], ["H", "1a", 0.4882, 0.0271, 0.9084], ["H", "1a", 0.4756, 0.3966, 0.9297], ["H", "1a", 0.5274, 0.6479, 0.6482], ["H", "1a", 0.5499, 0.6696, 0.2396], ["H", "1a", 0.5381, 0.6508, 0.4918], ["H", "1a", 0.5777, 0.4488, 0.2391], ["H", "1a", 0.5255, 0.7968, 0.6279], ["H", "1a", 0.6564, 0.4455, 0.5301], ["H", "1a", 0.6738, 0.181, 0.7383], ["H", "1a", 0.7055, 0.0131, 0.4791], ["H", "1a", 0.8128, 0.2724, 0.9021], ["H", "1a", 0.6785, 0.4162, 0.7389], ["H", "1a", 0.6939, 0.6092, 0.9443], ["H", "1a", 0.7565, 0.0999, 0.8437], ["H", "1a", 0.774, 0.8759, 0.2655], ["H", "1a", 0.8489, 0.3266, 0.3466], ["H", "1a", 0.843, 0.5853, 0.1572], ["H", "1a", 0.8706, 0.3625, 0.1497], ["H", "1a", 0.9275, 0.5562, 0.5016], ["H", "1a", 0.8699, 0.805, 0.0988], ["H", "1a", 0.9143, 0.6837, 0.4435], ["H", "1a", 0.996, 0.0707, 0.6795]], "relaxed_in": "r²SCAN+rVV10", "starting_structure": "a measured one from the Crystallography Open Database"}, "ground_state": {"method": "r²SCAN+rVV10", "program": "dft", "energy_above_hull_meV_per_atom": 174, "magnetic_order": "none"}, "notes_on_the_results": {"notes": ["Without the coupling, neither edge is a threefold level that lies clear of the other bands, so no split-off energy is given.", "Spins at the valence edge: the band's two branches lie within 1 meV of each other. Near the zone-boundary point k = (0.5, 0.5, −0.5) they have no splitting that is linear in k, or one with a coefficient under 0.05 eV Å.", "Spins at the conduction edge: the band's two branches lie within 1 meV of each other. Near the zone-boundary point k = (0, 0.5, 0) they have no splitting that is linear in k, or one with a coefficient under 0.05 eV Å."]}, "run_times": {"this_property": ["r²SCAN single point, 2 runs (77 atoms): 17 s (16 k-points) and 54 s (60 k-points) on 16 vCPUs (AMD EPYC).", "r²SCAN single point with band energies, 3 runs (77 atoms, 16 k-points): from 23 s (bands at 15 k-points) to 78 s (bands at 82 k-points) on 16 vCPUs (AMD EPYC), summing to 2.6 min.", "r²SCAN+SOC single point with band energies (77 atoms, 16 k-points, with a search for the band edges over many further k-points): 4.2 min on 16 vCPUs (AMD EPYC).", "Together these used 2.1 vCPU-hours."]}}